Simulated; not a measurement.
{"formula": "LaRhPdSn", "space_group": "P-3m1", "property": "Mössbauer parameters", "of": {"nucleus": "119Sn"}, "method": {"name": "r²SCAN", "program": "dft", "known_error": "In our tests its isomer shifts missed 27 measured ones by 0.12 mm/s on average, and its splittings were typically a quarter off, and too large for tin(II)."}, "notes": ["The parameters are for atoms at rest. Velocities are for the γ ray of 23.87 keV. The splitting has the sign of eQVzz, for the excited level's tabulated quadrupole moment Q of −132 mb (Stone, IAEA, INDC(NDS)-0833, 2021). A site's number counts its element's sites in the structure's order.", "The isomer shift is against CaSnO₃ or SnO₂, from the density at the nucleus by a straight line that is fitted to the measured shifts of 27 sites. How well it ranks similar crystals hasn't been tested.", "Spin–orbit coupling is left out, which can move the gradients at and beside Sn. In our tests it moved some heavy elements' by next to nothing, and Bi's in Bi₂Se₃ by over half."], "structure": {"cell": {"a": 4.586, "c": 9.549}, "sites": [["La", "2d", "1/3", "2/3", 0.2406], ["Rh", "2d", "1/3", "2/3", 0.9318], ["Pd", "2d", "1/3", "2/3", 0.5703], ["Sn", "1a", 0, 0, 0], ["Sn", "1b", 0, 0, 0.5]], "relaxed_in": "r²SCAN", "starting_structure": "a calculated one from the Open Quantum Materials Database"}, "values": {"sites": {"Sn1": {"isomer_shift_mm_per_s": 1.63, "quadrupole_splitting_mm_per_s": -1.14, "Vzz_1e21_V_per_m2": 13.7, "asymmetry": 0, "Vzz_axis": "along c"}, "Sn2": {"isomer_shift_mm_per_s": 1.68, "quadrupole_splitting_mm_per_s": -1.24, "Vzz_1e21_V_per_m2": 15.0, "asymmetry": 0, "Vzz_axis": "along c"}}, "mean_isomer_shift_mm_per_s": 1.65}, "ground_state": {"method": "r²SCAN", "program": "dft", "energy_above_hull_meV_per_atom": 43, "magnetic_order": "none"}, "notes_on_the_results": {"notes": ["By Löwdin's projections, Sn1's valence shell holds 1.33 s and 2.76 p electrons, of which the p orbital along the axis of Vzz holds 0.88 electrons, and the two across it 0.94 each on average; Sn2's valence shell holds 1.37 s and 2.90 p electrons, of which the p orbital along the axis of Vzz holds 0.88 electrons, and the two across it 1.01 each on average. These counts move charge from anions to cations, so they compare only between sites with like neighbours, and to about 0.03 electron. In our tests an imbalance of under 0.2 electron followed the gradient poorly. In a few test crystals an s electron was worth about +3.6 mm/s of shift, and a p electron −0.4."]}, "run_times": {"this_property": ["r²SCAN single point with electric field gradients (8 atoms, 2,916 k-points): 20 s on 16 vCPUs (AMD EPYC).", "r²SCAN single point with electric field gradients (8 atoms, 1,125 k-points): 33 s on 4 vCPUs (AMD EPYC).", "r²SCAN single point (8 atoms, 576 k-points): 27 s on 4 vCPUs (AMD EPYC).", "Together these used 9.3 vCPU-minutes."]}}